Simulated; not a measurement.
{"formula": "C13H14CuN2O6", "space_group": "P-1", "property": "effective masses", "method": {"name": "r²SCAN+rVV10 without spin–orbit coupling or phonons, as the bare bands' conductivity masses, averaged over each edge's carriers at 300 K", "program": "The DFT code and BoltzTraP2 26.3.1"}, "notes": ["A carrier's mass is the harmonic mean over directions.", "The distance to the next band is the least at one k-point, among the states within 0.1 eV of the edge.", "The moments are held in their order, which a real crystal may have lost at 300 K. Another order, even of nearly the same energy, can halve or double a heavy mass.", "Values are capped at 50 mₑ. A heavier mass is only rough, and the interpolation's noise can make it far too light.", "Coordinates of k are in the reciprocal axes of the conventional cell.", "The remaining notes are on the crystal's structure and ground state.", "r²SCAN binds monovalent Cu in oxides too weakly against divalent Cu and the metal, by about 0.1 eV for each Cu atom in our test against measurement. So it makes Cu₂O unstable against CuO and Cu, though the real one is stable.", "Without a U, the gap in r²SCAN+rVV10 of a compound with moments on an open d shell can be several times too narrow.", "r²SCAN+rVV10 can choose the wrong magnetic order, or give one to a crystal that really has none."], "caution": "Some of these results are doubtful; see the notes after them.", "structure": {"cell": {"a": 9.211, "b": 8.998, "c": 10.314, "alpha": 59.62, "beta": 66.01, "gamma": 73.11}, "sites": [["N", "2i", 0.1367, 0.2595, 0.0714], ["N", "2i", 0.2771, 0.291, 0.0365], ["H", "2i", 0.0657, 0.9736, 0.8225], ["H", "2i", 0.0715, 0.799, 1.0064], ["H", "2i", 0.1026, 0.4713, 0.6038], ["H", "2i", 0.1014, 0.0496, 0.4935], ["H", "2i", 0.2264, 0.6036, 0.5901], ["H", "2i", 0.1955, 0.4007, 0.7503], ["H", "2i", 0.1992, 0.7199, 0.2417], ["H", "2i", 0.2546, 0.8699, 0.8558], ["H", "2i", 0.2298, 0.2851, 0.4701], ["H", "2i", 0.274, 0.0982, 0.9004], ["H", "2i", 0.3714, 0.1116, 0.5453], ["H", "2i", 0.3979, 0.3289, 0.4841], ["H", "2i", 0.4479, 0.7115, 0.7257], ["H", "2i", 0.4819, 0.9923, 0.2804], ["Cu", "2i", 0.3491, 0.4072, 0.1067], ["C", "2i", 0.0073, 0.3171, 0.1658], ["C", "2i", 0.0105, 0.4175, 0.2376], ["C", "2i", 0.1334, 0.8508, 0.8791], ["C", "2i", 0.1377, 0.5123, 0.6689], ["C", "2i", 0.1423, 0.7264, 0.8183], ["C", "2i", 0.1829, 0.9164, 0.3746], ["C", "2i", 0.314, 0.7584, 0.2118], ["C", "2i", 0.3283, 0.8582, 0.2734], ["C", "2i", 0.3562, 0.2468, 0.4592], ["C", "2i", 0.3891, 0.139, 0.866], ["C", "2i", 0.4023, 0.2369, 0.9301], ["C", "2i", 0.4482, 0.7122, 0.1067], ["C", "2i", 0.4762, 0.9099, 0.2346], ["O", "2i", 0.049, 0.88, 0.406], ["O", "2i", 0.1384, 0.457, 0.2246], ["O", "2i", 0.2065, 0.0098, 0.4276], ["O", "2i", 0.274, 0.6629, 0.7576], ["O", "2i", 0.4413, 0.629, 0.0346], ["O", "2i", 0.4416, 0.266, 0.3022]], "relaxed_in": "r²SCAN+rVV10", "starting_structure": "a measured one from the Crystallography Open Database"}, "values": {"electron_mass_mₑ": 20, "electron_masses_by_direction_mₑ": {"at 4° from [10−1]": 8.5, "at 15° from b": 45, "at 10° from [1−11]": "over 50"}, "electron_density_of_states_mass_mₑ": 9.9, "effective_density_of_conduction_states_at_300_K_per_cm3": 7.8e+20, "conduction_bottom_at": "Γ", "distance_to_the_next_conduction_band_of_its_spin_eV": 0.03, "hole_mass_mₑ": "over 50", "hole_masses_by_direction_mₑ": {"at 15° from [011]": "over 50", "at 13° from [11−1]": "over 50", "at 9° from [1−11]": "over 50"}, "hole_density_of_states_mass_mₑ": 16, "effective_density_of_valence_states_at_300_K_per_cm3": 1.7e+21, "valence_top_at": "zone-boundary point k = (0.5, 0.5, 0.5)", "distance_to_the_next_valence_band_of_its_spin_eV": 0.15}, "ground_state": {"method": "r²SCAN+rVV10", "program": "dft", "energy_above_hull_meV_per_atom": 247, "magnetic_order": "antiferromagnetic"}, "notes_on_the_results": {"notes": ["Electrons, whose edge lies at Γ: 8.50 mₑ at 4° from [10−1], 45.4 at 15° from b and 140 at 10° from [1−11], with a harmonic mean of 20.4. Their density-of-states mass, with all bands and valleys, is 9.92 mₑ. At the edge's own wavevector, the next band of its spin lies 0.14 eV higher. Among the states within 0.1 eV of the edge, that vertical distance falls to about 0.03 eV.", "Holes, whose edge lies at the zone-boundary point k = (0.5, 0.5, 0.5): 170 mₑ at 15° from [011], 190 at 13° from [11−1] and 560 at 9° from [1−11], with a harmonic mean of 230. Their density-of-states mass, with all bands and valleys, is 16.4 mₑ. At the edge's own wavevector, the next band of its spin lies 0.16 eV lower. Among the states within 0.1 eV of the edge, that vertical distance falls to about 0.15 eV.", "HSE06 puts the conduction bottom at zone-boundary point k = (0.5, 0.5, 0.5), so the electrons' masses may differ from these.", "The remaining notes are on the crystal's structure and ground state.", "Its volume ends 6% smaller than in the measured structure from which it began. The calculation leaves out thermal and zero-point expansion."], "on_the_method": {"known_error": "We have no test on magnets or on crystals of molecules or on bands as narrow as its electrons' and holes', whose masses depend strongly on the functional, and whose real carriers often hop as small polarons."}}, "run_times": {"this_property": ["r²SCAN+rVV10 single point with band energies, 4 runs (72 atoms, 72 k-points, spin-polarised): from 3.8 min (bands at 50 k-points) to 9.8 min (bands at 294 k-points) on 16 vCPUs (Intel Xeon), summing to 30 min.", "BoltzTraP2, band interpolation and Boltzmann transport (72 atoms, 12 bands, 304 irreducible k-points): 4 s on 4 vCPUs (AMD EPYC).", "Together these used 8.0 vCPU-hours."]}}